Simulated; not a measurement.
{"formula": "TaW8Mo3", "space_group": "C2/m", "property": "electric field gradients and quadrupole couplings", "method": {"name": "r²SCAN", "program": "dft", "known_error": "In our tests on 74 crystals, 83 quadrupole couplings of various elements lay typically 10% from the measured ones, and within 25% four times in five, though small ones can be far off."}, "notes": ["The gradients are for atoms at rest. Vzz is the tensor's principal value of largest size. A coupling is the size of eQVzz/h, for the isotope's tabulated quadrupole moment Q (Stone, IAEA, INDC(NDS)-0833, 2021). A site's number counts its element's sites in the structure's order.", "Spin–orbit coupling is left out, which can move the gradients at and beside Ta and W. In our tests it moved some heavy elements' by next to nothing, and Bi's in Bi₂Se₃ by over half.", "We haven't compared a gradient at W1, W2, W3 and W4 with measurement, so the known error doesn't cover it."], "caution": "Some of these results are doubtful; see the notes after them.", "values": {"sites": {"Ta": {"Vzz_1e21_V_per_m2": -1.49, "asymmetry": 0.46, "isotope": "181Ta", "quadrupole_coupling_size_MHz": 114, "highest_NQR_line_MHz": 24.0}, "W1": {"Vzz_1e21_V_per_m2": 1.88, "asymmetry": 0.94}, "W2": {"Vzz_1e21_V_per_m2": -1.23, "asymmetry": 0.18}, "W3": {"Vzz_1e21_V_per_m2": 2.48, "asymmetry": 0.45}, "W4": {"Vzz_1e21_V_per_m2": -2.99, "asymmetry": 0.15}, "Mo1": {"Vzz_1e21_V_per_m2": 0.87, "asymmetry": 0.04, "Vzz_axis": "at 81° to its shortest bond (to W)", "isotope": "95Mo", "quadrupole_coupling_size_MHz": 0.463, "highest_NQR_line_MHz": 0.139}, "Mo2": {"Vzz_1e21_V_per_m2": 1.36, "asymmetry": 0.08, "Vzz_axis": "at 48° to its shortest bond (to Mo)", "isotope": "95Mo", "quadrupole_coupling_size_MHz": 0.722, "highest_NQR_line_MHz": 0.216}}}, "structure": {"cell": {"a": 9.526, "b": 4.487, "c": 9.526, "beta": 109.47}, "sites": [["Ta", "2a", 0, 0, 0], ["W", "4i", 0.0829, 0, 0.7476], ["W", "4i", 0.1667, 0, 0.5009], ["W", "4i", 0.2513, 0, 0.2525], ["W", "4i", 0.3313, 0, 0.0002], ["Mo", "2d", 0, 0.5, 0.5], ["Mo", "4i", 0.4163, 0, 0.7489]], "relaxed_in": "r²SCAN", "starting_structure": "a calculated one from the Alexandria database"}, "ground_state": {"method": "r²SCAN", "program": "dft", "energy_above_hull_meV_per_atom": 21, "magnetic_order": "none"}, "notes_on_the_results": {"notes": ["At Mo1, a coarser mesh of k-points changes the gradient by 22%.", "At Mo2, a coarser mesh of k-points changes the gradient by 13%.", "By Löwdin's projections, Mo1's d orbitals hold 5.27 electrons, and dxy + dx²−y² − (dxz + dyz)/2 − dz² is +0.01, with z along the axis of Vzz; Mo2's d orbitals hold 5.27 electrons, and dxy + dx²−y² − (dxz + dyz)/2 − dz² is +0.02, with z along the axis of Vzz. These counts move charge from anions to cations, so they compare only between sites with like neighbours, and to about 0.03 electron. A positive imbalance makes Vzz more positive, but uneven p orbitals, which aren't counted, often outweigh it.", "At Ta, W1, W2, W3 and W4, a coarser mesh of k-points may change the gradient by up to a quarter, or by 0.04 × 10²¹ V/m² where it is small.", "Where the asymmetry is near 1, Vzz's sign and axis say little."]}, "run_times": {"this_property": ["r²SCAN single point with electric field gradients, 2 runs (12 atoms): 14 s (540 k-points) and 24 s (960 k-points) on 16 vCPUs (AMD EPYC).", "r²SCAN single point (12 atoms, 540 k-points): 23 s on 16 vCPUs (AMD EPYC).", "Together these used 16 vCPU-minutes."]}}